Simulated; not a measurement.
{"material": "amorphous As₃₂Ge₂₄Te₄₄", "nominal_atomic_percent": {"As": 32.0, "Ge": 24.0, "Te": 44.0}, "how_its_cells_were_made": "A learned potential (a NEP) cooled 6 melts of about 100 atoms (starting temperature 1200 K) at 0.7 K/ps, under 0.3 GPa, and another, PET-MAD, annealed them. VASP, in r²SCAN+rVV10 without spin, then relaxed each glass's atoms and volume at 0 K. The melts were cooled under a load, which was chosen to bring six trial glasses near their measured densities. So fast a quench leaves more disorder than a real glass has, and the composition may really crystallise or unmix.", "cell": "Number 4 of 6. One cell's values scatter about the glass's.", "atoms_in_the_cell": {"As": 32, "Ge": 24, "Te": 44}, "structure": {"method": "A learned potential's quench, last relaxed in r²SCAN+rVV10 by our DFT code.", "cubic_cell_side_angstrom": 14.454, "positions_angstrom": {"As": [[11.43, 14.43, 4.28], [9.98, 0.16, 10.42], [2.24, 9.35, 2.46], [7.6, 12.45, 8.72], [6.51, 13.38, 3.19], [10.41, 3.86, 5.25], [13.16, 1.23, 2.95], [8.6, 6.58, 5.35], [13.19, 12.51, 10.59], [2.37, 1.82, 1.09], [5.57, 8.03, 9.47], [0.59, 10.02, 8.27], [6.23, 4.9, 12.11], [2.38, 3.43, 8.99], [11.24, 5.81, 9.47], [8.74, 2.86, 3.68], [10.68, 8.67, 0.25], [4.39, 8.16, 2.95], [3.91, 0.33, 2.34], [9.45, 7.34, 1.97], [3.12, 12.09, 5.86], [9.28, 4.41, 8.83], [3.28, 11.5, 1.73], [9.88, 7.19, 11.27], [5.28, 12.44, 9.55], [5.25, 11.25, 3.28], [2.13, 13.23, 3.13], [0.97, 12.18, 7.17], [2.05, 9.82, 4.88], [12.07, 4.48, 3.49], [10.04, 11.04, 3.49], [14.42, 7.29, 12.45]], "Ge": [[5.59, 1.03, 12.78], [14.41, 13.24, 14.15], [9.45, 0.46, 2.79], [8.04, 6.19, 7.73], [2.2, 1.29, 7.68], [8.45, 5.15, 11.03], [11.45, 6.86, 3.4], [13.22, 13.14, 5.73], [8.01, 0.4, 9.0], [2.03, 4.28, 12.65], [14.28, 13.56, 2.15], [3.91, 5.94, 1.86], [1.96, 0.23, 13.63], [8.4, 9.32, 2.94], [7.61, 12.73, 1.02], [0.03, 9.69, 11.93], [3.69, 1.54, 4.51], [10.32, 3.61, 2.01], [10.93, 1.61, 6.06], [0.08, 4.47, 9.39], [11.63, 13.57, 8.94], [2.87, 9.03, 8.9], [9.5, 4.76, 14.44], [0.54, 5.81, 1.35]], "Te": [[5.04, 3.67, 5.14], [1.98, 4.87, 3.28], [14.38, 8.81, 6.05], [1.42, 13.82, 9.23], [5.79, 10.49, 11.22], [7.2, 5.97, 14.36], [2.08, 5.1, 6.97], [1.3, 1.76, 11.62], [4.49, 0.23, 6.73], [4.93, 7.18, 11.85], [8.63, 9.32, 13.21], [11.31, 11.76, 7.11], [3.76, 7.95, 5.51], [11.44, 6.35, 13.58], [12.75, 1.28, 7.92], [6.08, 1.78, 10.24], [6.59, 10.06, 1.08], [8.76, 12.35, 11.08], [14.3, 3.85, 14.22], [10.22, 12.2, 1.17], [2.54, 10.32, 11.25], [11.47, 1.48, 0.92], [0.04, 10.68, 14.37], [5.55, 5.61, 8.14], [4.19, 3.1, 14.16], [12.43, 14.02, 12.6], [13.71, 5.04, 6.96], [4.67, 10.76, 7.56], [2.13, 7.13, 14.13], [13.6, 11.46, 3.56], [1.24, 6.72, 10.25], [12.06, 10.17, 11.03], [6.08, 4.65, 2.79], [9.4, 3.11, 12.43], [8.3, 1.41, 6.6], [7.27, 8.85, 5.2], [4.14, 13.35, 13.08], [1.14, 1.63, 5.3], [8.34, 8.4, 9.12], [7.89, 0.5, 13.96], [13.57, 7.88, 2.3], [10.95, 7.68, 5.82], [12.45, 4.01, 10.94], [8.48, 12.69, 4.82]]}}, "density": {"method": "The volume that VASP's r²SCAN+rVV10 gave after the learned potential's quench.", "known_error": "It was about 4% under the measured density in 32 chalcogenide glasses and films.", "g_per_cm3": 5.36}, "thermal_conductivity": {"method": "Calculated by the harmonic theory of Allen and Feldman, in r²SCAN+rVV10 without spin, by our plane-wave PAW DFT code. That relaxed the cell's atoms again at its volume, to 0.003 eV/Å, and found its force constants by perturbation theory, at 300 eV and Γ. They were interpolated to 4×4×4 wavevectors. The long-ranged forces of the Born charges are left out in this cell, where the filled and empty levels at that k-point, which may be a defect's, lie within 0.5 eV, and the levels there are smeared by 0.05 eV. A mode's diffusivity sums its couplings to the others by the heat flux, and we gave that sum's delta function a Gaussian's standard deviation of 0.35 meV, which is four spacings of the lower half of the modes. The modes have Bose–Einstein statistics, and the structure is frozen at every temperature. Anharmonicity, the long free paths of sound waves, any electrons' heat and a film's interfaces are left out.", "known_error": "It usually reads low, and it failed its check on changes. For about 35 chalcogenide glasses and films at room temperature, it gave a median of about 0.75 of the measured value, and 0.6 to 1.15 for eight in ten. Most bulk selenides read about 0.7, as did Ge₂Sb₂Te₅, the best-measured film, while one laboratory's films and two Te-rich glasses mostly read high. It followed the changes among bulk Ge–Ga–Se glasses, but among like tellurides it did worse than assuming none. Other temperatures are unchecked, and many such glasses soften or crystallise below 600 K.", "cautions": ["Some of these results are doubtful; see the notes after them."], "at_300_k_w_per_m_k": 0.159, "along_x_y_and_z_at_300_k_w_per_m_k": [0.146, 0.162, 0.17], "by_temperature_w_per_m_k": {"100 K": 0.148, "150 K": 0.155, "200 K": 0.157, "250 K": 0.159, "300 K": 0.159, "400 K": 0.16, "500 K": 0.16, "600 K": 0.161}, "notes_on_the_results": {"cautions": ["In this cell, some interpolated modes away from Γ are imaginary, and are left out."]}}, "run_times": ["r²SCAN+rVV10 relaxation, perturbation theory and Allen–Feldman sums in our DFT code (100 atoms): 907 s on 16 vCPUs (AMD EPYC)."]}